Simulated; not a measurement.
{"formula": "Ca2EuSbBr3", "space_group": "P4/mmm", "property": "magnetic ground state among collinear orders", "method": {"name": "r²SCAN+rVV10", "program": "dft", "known_error": "On compounds whose moments are Eu's in our tests, it told rightly whether a magnet has a net moment or is an antiferromagnet in 40 of 65, gave a net moment to 25 of the 51 antiferromagnets, and gave moments to all 6 that have no magnetic order. Its competing phases and elements may have used any of our builds. Put on one zero, their energies agreed within 0.13 meV per atom in nine of ten, but about one magnetic run in fifty ended in another state."}, "notes": ["The moments are spins alone, and a site's is that within a sphere whose radius is about 0.4 of its atom's shortest bond.", "The values with spin–orbit coupling rest on a further run, with no atom moved and the spins started along c. All the others leave it out.", "r²SCAN can make the volume of a compound of divalent Eu 5% too small.", "r²SCAN puts europium's filled 4f states too high, so the real gap may be much wider than r²SCAN's.", "The ground state's two gaps alone don't show whether spin–orbit coupling has inverted the bands.", "With spin–orbit coupling a gap in r²SCAN+rVV10 is usually too narrow, unless the bands are inverted, so it needn't be nearer the real one than the gap without."], "caution": "Some of these results are doubtful; see the notes after them.", "values": {"magnetic_order": "antiferromagnetic", "kind_of_order_is_decided_in_this_method": true, "net_moment_μB_per_formula_unit": 0.0, "site_moments_μB": {"Eu": [6.88, -6.88]}, "with_spin_orbit": {"sizes_of_spin_moments_μB": {"Eu": 6.85}}, "without_it_on_the_same_k_points": {"sizes_of_spin_moments_μB": {"Eu": 6.88}}, "list_of_orders": [{"order": "the ground state's order (spins opposed in none of the Eu–Eu pairs at 6.10 Å and all at 6.23 Å)", "energy_meV_per_magnetic_atom": -2.0}, {"order": "spins opposed in half of the Eu–Eu pairs at 6.10 Å and all at 6.23 Å", "energy_meV_per_magnetic_atom": -1.4}, {"order": "spins opposed in all of the Eu–Eu pairs at 6.10 Å and all at 6.23 Å", "energy_meV_per_magnetic_atom": -0.9}, {"order": "parallel spins", "energy_meV_per_magnetic_atom": 0}]}, "structure": {"cell": {"a": 6.101, "c": 6.229}, "sites": [["Ca", "2e", 0, 0.5, 0.5], ["Eu", "1a", 0, 0, 0], ["Sb", "1b", 0, 0, 0.5], ["Br", "1d", 0.5, 0.5, 0.5], ["Br", "2f", 0, 0.5, 0]], "relaxed_in": "r²SCAN+rVV10", "starting_structure": "a calculated one from the Open Quantum Materials Database"}, "ground_state": {"method": "r²SCAN+rVV10", "program": "dft", "energy_above_hull_meV_per_atom": 21}, "notes_on_the_results": {"notes": ["By their coarse meshes of k-points, the list's energies can be several meV off.", "Spins are parallel out to 6.10 Å, and opposed in all of the Eu–Eu pairs at 6.23 Å and in none at 8.63 Å. The spins form alternating (001) layers, 6.2 Å apart. The pairs that Br bridges at over 140° are Eu–Br–Eu at 6.10 Å (180°), all parallel. With its spins parallel, the net moment is 7.00 μB per formula unit, which counts the spin outside the spheres too.", "This is the lowest state found from six collinear starts. The list's distances and energies, per Eu, are from rougher runs with fewer k-points, on the structure relaxed from parallel spins. With the full k-points, and relaxed only where that promised a gain, this state lies 2.0 meV per Eu below parallel spins. Relaxing this order promised next to no gain, so its structure is the one to which the parallel start relaxed. The list leaves out further states, from +1.4 up."]}}